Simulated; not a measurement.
{"formula": "Zr2Ni17", "space_group": "R-3m", "property": "magnetic ground state among collinear orders", "method": {"name": "r²SCAN", "program": "dft", "known_error": "On metals of V to Ni other than oxides and halides in our tests, it told rightly whether a magnet has a net moment or is an antiferromagnet in 82 of 96, made strong magnets' net moments 14% too large on average, and gave moments to 13 of 22 that have no magnetic order. Its competing phases and elements may have used any of our builds. Put on one zero, their energies agreed within 0.13 meV per atom in nine of ten, but about one magnetic run in fifty ended in another state."}, "notes": ["The moments are spins alone, and a site's is that within a sphere whose radius is about 0.4 of its atom's shortest bond.", "A label such as Ni1 counts that element's sites, in the structure's order.", "Moments that are too large can reverse the polarisation's sign, as they do in iron.", "In our tests r²SCAN made most magnetic metals' net moments too large, a few by over half. A weak moment can be several times too large, and even a large one may not be real."], "caution": "Some of these results are doubtful; see the notes after them.", "structure": {"cell": {"a": 8.081, "c": 11.826}, "sites": [["Zr", "6c", 0, 0, 0.3372], ["Ni", "6c", 0, 0, 0.1006], ["Ni", "9d", 0.5, 0, 0.5], ["Ni", "18f", 0.3023, 0, 0], ["Ni", "18h", 0.1647, 0.8353, 0.4875]], "relaxed_in": "r²SCAN", "starting_structure": "a calculated one from the Alexandria database"}, "values": {"magnetic_order": "ferromagnetic", "kind_of_order_is_decided_in_this_method": true, "net_moment_μB_per_formula_unit": 7.28, "magnetisation_T": 0.38, "site_moments_μB": {"Zr": -0.14, "Ni1": 0.51, "Ni2": 0.6, "Ni3": 0.45, "Ni4": 0.52}, "spin_polarisation_at_fermi_level_percent": -63, "list_of_orders": [{"order": "parallel spins", "energy_meV_per_magnetic_atom": 0}, {"order": "spins opposed in half of the Ni2–Ni3 pairs at 2.33 Å and none of the Ni2–Ni4 pairs at 2.35 Å (0.3 μB on Ni)", "energy_meV_per_magnetic_atom": 25}, {"order": "spins opposed in all of the Ni2–Ni4 pairs at 2.35 Å (0.2 μB on only 65% of the Ni)", "energy_meV_per_magnetic_atom": 30}]}, "ground_state": {"method": "r²SCAN", "program": "dft", "energy_above_hull_meV_per_atom": 44}, "notes_on_the_results": {"notes": ["By their coarse meshes of k-points, the list's energies can be several meV off.", "The polarisation is averaged over about 0.1 eV, and is negative since it favours the minority spin.", "This is the lowest state found from 14 collinear starts. The list's distances and energies, per Ni, are from rougher runs with fewer k-points, on the structure relaxed from parallel spins. With the two compared states relaxed and with the full k-points, the best other state lies 24 meV per Ni higher. The list leaves out the state without moments, which lies at +31."]}}